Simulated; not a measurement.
{"formula": "C15H12O2S", "space_group": "P-1", "property": "band gap", "method": {"name": "HSE06, without phonons or spin–orbit coupling, but for the values that name the coupling", "program": "dft", "known_error": ""}, "notes": ["HSE06's band edges were sought on its k-mesh, at points where the ground state's bands lie at or near their edges, and where its own levels pointed to a narrower gap. So a place that symmetry doesn't fix is usually taken from those bands, and is only rough.", "Coordinates of k are in the reciprocal axes of the conventional cell."], "values": {"band_gap_eV": 3.7, "gap_type": "indirect", "valence_top_at": "zone-boundary point k = (0.5, 0, −0.5)", "conduction_bottom_at": "zone-boundary point k = (0, 0.5, 0)", "least_direct_gap_eV": 3.78, "least_direct_gap_at": "near k = (−0.35, 0.44, 0.13)", "band_gap_with_spin_orbit_eV": 3.69}, "structure": {"cell": {"a": 7.892, "b": 9.207, "c": 9.581, "alpha": 113.85, "beta": 110.36, "gamma": 93.81}, "sites": [["C", "2i", 0.0024, 0.112, 0.3553], ["C", "2i", 0.0352, 0.7564, 0.5307], ["C", "2i", 0.106, 0.9261, 0.185], ["C", "2i", 0.1122, 0.0448, 0.7182], ["C", "2i", 0.1413, 0.0901, 0.2883], ["C", "2i", 0.1891, 0.7882, 0.4998], ["C", "2i", 0.1935, 0.6665, 0.0618], ["C", "2i", 0.1955, 0.8272, 0.0849], ["C", "2i", 0.2256, 0.3663, 0.2677], ["C", "2i", 0.2662, 0.0794, 0.6895], ["C", "2i", 0.2703, 0.5682, 0.959], ["C", "2i", 0.277, 0.8869, 0.0042], ["C", "2i", 0.3028, 0.9463, 0.5782], ["C", "2i", 0.3493, 0.6278, 0.8772], ["C", "2i", 0.353, 0.7877, 0.9011], ["H", "2i", 0.0543, 0.3657, 0.5329], ["H", "2i", 0.1092, 0.3923, 0.3024], ["H", "2i", 0.1305, 0.6199, 0.1241], ["H", "2i", 0.1765, 0.3009, 0.1319], ["H", "2i", 0.2246, 0.6896, 0.4139], ["H", "2i", 0.2666, 0.4438, 0.9412], ["H", "2i", 0.2737, 1.009, 0.0168], ["H", "2i", 0.333, 0.4773, 0.3192], ["H", "2i", 0.3513, 0.2023, 0.7467], ["H", "2i", 0.4034, 0.5484, 0.7925], ["H", "2i", 0.4097, 0.8339, 0.8348], ["H", "2i", 0.4218, 0.9654, 0.5506], ["O", "2i", 0.0496, 0.1574, 0.8215], ["O", "2i", 0.4122, 0.3336, 0.5398], ["S", "2i", 0.3404, 0.2398, 0.3529]], "relaxed_in": "r²SCAN+rVV10", "starting_structure": "a measured one from the Crystallography Open Database"}, "ground_state": {"method": "r²SCAN+rVV10", "program": "dft", "energy_above_hull_meV_per_atom": 219, "band_gap_eV": 3.01, "magnetic_order": "none"}, "notes_on_the_results": {"notes": ["The gap with spin–orbit coupling is HSE06's, less the 0.01 eV that the coupling takes from the gap in r²SCAN on this structure."]}, "run_times": {"this_property": ["HSE06 single point with band energies (60 atoms, 12 k-points, bands at 8 k-points): 53 s on 16 vCPUs (Intel Xeon).", "r²SCAN single point, 2 runs (60 atoms): 11 s (3×3×3 k-mesh) and 31 s (80 k-points) on 16 vCPUs (Intel Xeon).", "r²SCAN single point with band energies, 4 runs (60 atoms, 3×3×3 k-mesh): from 12 s (bands at 15 k-points) to 33 s (bands at 85 k-points) on 16 vCPUs (Intel Xeon), summing to 84 s.", "r²SCAN+SOC single point with band energies (60 atoms, 3×3×3 k-mesh, with a search for the band edges over many further k-points): 38 s on 16 vCPUs (Intel Xeon).", "Together these used 58 vCPU-minutes.", "Of these, the runs added for a study of the band edges with spin–orbit coupling (methods run: r²SCAN, r²SCAN+SOC) used 44 vCPU-minutes.", "A calculation may also rest on runs that weren't added for it."]}}